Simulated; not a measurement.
{"formula": "C8H12Cl6N4O2Re", "space_group": "P2_1/c", "property": "Bader charges", "method": {"name": "r²SCAN+rVV10, with Bader's analysis of the density", "program": "our DFT code", "known_error": "In our tests on over 100 crystals, our DFT code's and VASP's mean charges of an element differed by 0.01 e in the median, and by about 0.3 e at most, in perchlorates, where our DFT code's match a calculation with all the electrons."}, "notes": ["Sites are numbered by element in the order of the structure's list, and are given only where an element's atoms differ by 0.05 e or more.", "A Bader charge is not an oxidation state: in a salt it's usually smaller, and in an alloy it also counts how the atoms share the space.", "Our own script averages the atoms' charges, and gives any maximum of the density on a bond between two like atoms of a non-metal or metalloid to those atoms.", "The values leave out spin–orbit coupling.", "The remaining notes are on the crystal's structure and ground state.", "Without a U, the gap in r²SCAN+rVV10 of a compound with moments on an open d shell can be several times too narrow.", "The magnetic orders were compared without spin–orbit coupling, which is strong on Re, and can change which is lowest.", "r²SCAN+rVV10 can choose the wrong magnetic order, or give one to a crystal that really has none."], "caution": "The crystal's structure or ground state is in some doubt; see the notes after the results.", "structure": {"cell": {"a": 7.89, "b": 12.021, "c": 9.75, "beta": 118.65}, "sites": [["Re", "2a", 0, 0, 0], ["C", "4e", 0.2174, 0.093, 0.6555], ["C", "4e", 0.2366, 0.5192, 0.1321], ["C", "4e", 0.3221, 0.167, 0.6172], ["C", "4e", 0.44, 0.0184, 0.5349], ["O", "4e", 0.4242, 0.7135, 0.54], ["N", "4e", 0.3452, 0.556, 0.0702], ["N", "4e", 0.4333, 0.1281, 0.5593], ["H", "4e", 0.1272, 0.122, 0.704], ["H", "4e", 0.1625, 0.5819, 0.1638], ["H", "4e", 0.3198, 0.2564, 0.6306], ["H", "4e", 0.3082, 0.73, 0.5466], ["H", "4e", 0.4152, 0.6347, 0.5158], ["H", "4e", 0.5079, 0.1869, 0.5256], ["Cl", "4e", 0.0655, 0.1145, 0.2157], ["Cl", "4e", 0.1126, 0.659, 0.6628], ["Cl", "4e", 0.3147, 0.0373, 0.0382]], "relaxed_in": "r²SCAN+rVV10", "starting_structure": "a measured one from the Crystallography Open Database"}, "values": {"mean_charges_e": {"Re": 1.84, "C": 0.59, "O": -1.21, "N": -1.31, "H": 0.38, "Cl": -0.58}, "charges_of_unlike_sites_e": {"C1": 0.04, "C2": 0.57, "C3": 0.53, "C4": 1.23, "N1": -1.26, "N2": -1.36, "H1": 0.16, "H2": 0.14, "H3": 0.18, "H4": 0.61, "H5": 0.61, "H6": 0.59}, "mean_basin_volumes_Å3": {"Re": 13.3, "C": 9.1, "O": 18.4, "N": 14.1, "H": 3.9, "Cl": 29.6}}, "ground_state": {"method": "r²SCAN+rVV10", "program": "our DFT code", "energy_above_hull_meV_per_atom": 196, "magnetic_order": "ferromagnetic", "kind_of_order_is_decided_in_this_method": false}, "notes_on_the_results": {"notes": ["The remaining notes are on the crystal's structure and ground state.", "The magnetic order is undecided, since the lowest states are too close to rank with confidence. The spins lie 7.7 Å or more apart and hardly couple, so they would be paramagnetic at all but the lowest temperatures.", "The gap depends on the order: in r²SCAN+rVV10 and on the same k-points, another state, with opposed spins and no net moment, has a gap that is 0.06 eV wider."]}, "run_times": {"this_property": ["Our DFT code, r²SCAN+rVV10 single point with Bader charges (66 atoms, 60 k-points, spin-polarised): 1.9 min on 16 vCPUs (Intel Xeon)."]}}